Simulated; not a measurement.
{"formula": "YPSe4", "space_group": "P-1", "property": "effective masses", "method": {"name": "r²SCAN+rVV10 without spin–orbit coupling or phonons, as the bare bands' conductivity masses, averaged over each edge's carriers at 300 K", "program": "The DFT code and BoltzTraP2 26.3.1", "known_error": "In our tests against HSE06 with spin–orbit coupling, r²SCAN's mean masses were 8% off for the electrons of 12 semiconductors and 13% off for the holes of nine, which were mostly too light."}, "notes": ["A carrier's mass is the harmonic mean over directions.", "The distance to the next band is the least at one k-point, among the states within 0.1 eV of the edge.", "Coordinates of k are in the reciprocal axes of the conventional cell.", "The remaining notes are on the crystal's structure and ground state.", "The gap in r²SCAN+rVV10 is typically 20 to 30% too narrow, by our tests."], "values": {"electron_mass_mₑ": 0.8, "electron_masses_by_direction_mₑ": {"at 11° from [110]": 0.54, "at 20° from [1−10]": 0.67, "at 18° from c": 2.6}, "electron_mass_within_layers_mₑ": 0.62, "electron_density_of_states_mass_mₑ": 1.4, "effective_density_of_conduction_states_at_300_K_per_cm3": 4e+19, "conduction_bottom_at": "near k = (0.07, 0.01, 0.3)", "distance_to_the_next_conduction_band_eV": 0.55, "hole_mass_mₑ": 1.6, "hole_masses_by_direction_mₑ": {"at 4° from the normal to the ac plane": 0.86, "at 8° from c": 1.8, "at 8° from the normal to the bc plane": 4.5}, "hole_mass_within_layers_mₑ": 1.4, "hole_density_of_states_mass_mₑ": 2.9, "effective_density_of_valence_states_at_300_K_per_cm3": 1.2e+20, "valence_top_at": "near k = (−0.35, 0.04, 0.14)", "distance_to_the_next_valence_band_eV": 0.08}, "structure": {"cell": {"a": 6.676, "b": 6.862, "c": 7.138, "alpha": 85.67, "beta": 87.79, "gamma": 83.23}, "sites": [["Y", "2i", 0.2076, 0.2061, 0.0648], ["P", "2i", 0.3048, 0.7625, 0.7968], ["Se", "2i", 0.0861, 0.0282, 0.7352], ["Se", "2i", 0.1123, 0.5257, 0.7595], ["Se", "2i", 0.3857, 0.7688, 0.0966], ["Se", "2i", 0.4287, 0.258, 0.386]], "relaxed_in": "r²SCAN+rVV10", "starting_structure": "a calculated one from the Open Quantum Materials Database"}, "ground_state": {"method": "r²SCAN+rVV10", "program": "dft", "energy_above_hull_meV_per_atom": 0, "magnetic_order": "none"}, "run_times": {"this_property": ["r²SCAN+rVV10 single point with band energies, 5 runs (12 atoms, 36 k-points): from 11 s (bands at 85 k-points) to 20 s (bands at 320 k-points) on 16 vCPUs (AMD EPYC), summing to 85 s.", "r²SCAN+rVV10 single point with band energies (12 atoms, 36 k-points, bands at 2 k-points): 16 s on 4 vCPUs (AMD EPYC).", "BoltzTraP2, band interpolation and Boltzmann transport (12 atoms, 5 bands, 584 irreducible k-points): 6 s on 4 vCPUs (AMD EPYC).", "Together these used 24 vCPU-minutes."]}}